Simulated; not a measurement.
{"formula": "Cu3Mg(OH)6Cl2", "space_group": "P-3m1", "property": "relaxed structure and ground state", "method": {"name": "r²SCAN", "program": "VASP 6.6.1", "in_general": "The crystal is relaxed with density functional theory in VASP, a plane-wave PAW code, using r²SCAN, a meta-GGA functional, with spin. DFT starts from a learned potential's guess (PET-MAD or PET-OMat) where that lies near the starting structure, and from the starting structure too where the guess goes far. A few collinear magnetic orders are tried wherever a moment survives, and the relaxation keeps the starting symmetry unless such an order lowers it. All this is at 0 K, for perfectly ordered crystals, without zero-point energy, spin–orbit coupling, a Hubbard U or long-range dispersion forces. VASP gives the energies, forces and stresses, and our own optimiser moves the atoms and the cell, with the stress corrected for the finite cutoff."}, "caution": "Some of these results are doubtful; see the notes after them.", "values": {"volume_Å3_per_atom": 10.72, "density_g_per_cm3": 3.34, "formation_energy_eV_per_atom": -1.203, "cohesive_energy_eV_per_atom": 3.8, "band_gap_eV": 1.3, "least_direct_gap_eV": 1.53, "magnetic_order": "ferromagnetic", "net_spin_moment_μB_per_formula_unit": 3.0, "largest_atomic_spin_moment_μB": 0.69}, "structure": {"cell": {"a": 6.215, "c": 5.768}, "sites": [["Cu", "3e", 0.5, 0, 0], ["Mg", "1a", 0, 0, 0], ["O", "6i", 0.1755, 0.8245, 0.1565], ["H", "6i", 0.2001, 0.7999, 0.3188], ["Cl", "2d", "1/3", "2/3", 0.6266]], "relaxed_in": "r²SCAN", "starting_structure": "a measured one from the Crystallography Open Database", "before_relaxation": {"space_group": "P-3m1", "cell": {"a": 6.273, "c": 5.747}, "sites": [["Cu", "3e", 0.5, 0, 0], ["Mg", "1a", 0, 0, 0], ["O", "6i", 0.1759, 0.8241, 0.1558], ["H", "6i", 0.203, 0.797, 0.283], ["Cl", "2d", "1/3", "2/3", 0.6364]]}}, "measured": ["Measured at 293 K: a = 6.273 Å and c = 5.747 Å (Malcherek and Schlüter, Acta Crystallographica B, 2007; COD 2102738). The relaxed volume is 1.5% smaller. In the measured cell, the relaxed fractional coordinates put every atom but H within 0.06 Å of its measured place, and every H within 0.21 Å. A measured place of H is often rough, above all where it was found with X-rays, which hardly see H and put it too near the atom that it is bonded to."], "notes_on_the_results": {"notes": ["Relaxed Cu₃Mg(OH)₆Cl₂: space group P-3m1, 18 atoms in the primitive cell, 10.72 Å³ per atom, 3.34 g/cm³", "Neighbours: Cu has 4 O at 1.97 Å and 2 Cl at 2.80 Å [CuO₄Cl₂ octahedron, uneven bonds, angles 83 to 97°]. Mg has 6 O at 2.09 Å [MgO₆ octahedron, angles 77 to 103°]. O has 1 H at 0.97 Å, 2 Cu at 1.97 Å and 1 Mg at 2.09 Å. H has 1 O at 0.97 Å, and faces 1 Cl at 2.28 Å (O–H···Cl 157°). Cl has 3 H at 2.28 Å on other atoms and 3 Cu at 2.80 Å. The shortest Cu–Cu distance is 3.11 Å and Cu–Mg 3.11 Å.", "The strongest bonds, judged by their lengths, form layers, and the shortest contact between those is H–Cl at 2.28 Å. Between atoms other than H it is O–Cl at 3.20 Å.", "DFT ends in this structure both from the starting structure and from a learned potential's guess.", "Formation energy: −1.203 eV per atom, from fcc Cu (space group Fm-3m), hcp Mg (space group P6_3/mmc), O₂ molecules, H₂ molecules and Cl₂ molecules.", "Magnetism: undecided, since the lowest states are too close to rank with confidence. One has opposed spins and no net moment, and the results here are for another, which is ferromagnetic, with a net moment of 3.00 μB per formula unit (μ₀M = 0.181 T). The moments within atomic spheres, whose radii are about 0.4 of each atom's shortest bond and so grow with it, are Cu 0.69, O 0.07 μB.", "This is the lowest state found from eight collinear starts. On the structure relaxed from parallel spins, rougher runs with fewer k-points give the states these energies in meV per Cu, by the share of Cu–Cu pairs that are opposed: parallel, 0; 1/3 at 3.11 Å, 2/3 at 5.39 Å and none at 5.77 Å, +4.3; 2/3 at 3.11 Å, 1/3 at 5.39 Å and all at 5.77 Å, +6.2; 2/3 at 3.11 Å, 1/3 at 5.39 Å and none at 5.77 Å, +7.0. With each relaxed and with the full k-points, the best other state lies 1.4 meV per Cu higher. The gap depends on the order: in r²SCAN and on the same k-points, the other state, with opposed spins and no net moment, has a gap that is 0.25 eV wider. In the rougher runs, an opposed order at +6.2 meV per Cu has a gap in r²SCAN that is 0.31 eV wider than parallel spins'. The list leaves out further states, from +7.6 up.", "Band gap (r²SCAN): 1.30 eV, from the top of the valence bands at Γ in the majority spin to the bottom of the conduction bands at M in the other. The least direct gap within one spin is 1.53 eV, at M."]}, "run_times": {"this_calculation": ["VASP, r²SCAN single point, 9 runs (light settings): from 79 s (18 atoms, 3×3×3 k-mesh) to 10 min (36 atoms, 18 k-points, spin-polarised) on 4 vCPUs (AMD EPYC), summing to 34 min.", "VASP, r²SCAN single point, 4 runs (36 atoms, spin-polarised, light settings): from 2.5 min (18 k-points) to 4.1 min (24 k-points) on 16 vCPUs, summing to 13 min.", "The learned potential PET-OMat, finite-difference Hessian to precondition DFT's relaxation, 5 runs: from 9 s (18 atoms) to 16 s (36 atoms) on 4 vCPUs (AMD EPYC), summing to 57 s.", "VASP, r²SCAN relaxation, 4 runs (18 atoms, spin-polarised): from 8.6 min (36 k-points, 4 steps) to 17 min (144 k-points, 5 steps) on 16 vCPUs (AMD EPYC), summing to 50 min.", "VASP, r²SCAN relaxation (36 atoms, 72 k-points, spin-polarised, 3 steps): 22 min on 32 vCPUs (Intel Xeon).", "VASP, r²SCAN single point with band energies (18 atoms, 144 k-points, bands at 67 k-points, spin-polarised): 7.0 min on 16 vCPUs (AMD EPYC).", "Together these used 33 vCPU-hours."]}}